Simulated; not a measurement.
{"formula": "Al2Si2O5(OH)4", "space_group": "Cc", "property": "lattice thermal conductivity", "of": {"temperature_K": 600}, "method": {"name": "the phonons' Boltzmann equation with three-phonon, four-phonon and isotope scattering, and wave-like tunnelling between branches, on forces from r²SCAN+rVV10", "program": "The DFT code, phono3py 4.13 and FourPhonon 1.3, with our own scripts for the force constants", "known_error": "In our tests near 300 K, some in PBEsol, crystals that were too anharmonic for this method or had imaginary modes came out at 0.3 to 4 times the measured value."}, "notes": ["An element's sites are numbered in the order in which the structure lists them.", "Wavevectors q are in the reciprocal axes of the conventional cell.", "The remaining notes are on the crystal's structure and ground state.", "The gap in r²SCAN+rVV10 is typically 20 to 30% too narrow, by our tests."], "caution": "Some of these results are doubtful; see the notes after them.", "values": {"conductivity_W_per_m_K": null}, "structure": {"cell": {"a": 5.14, "b": 8.928, "c": 14.252, "beta": 96.56}, "sites": [["Al", "4a", 0, 0.0846, 0], ["Al", "4a", 0.0053, 0.2503, 0.499], ["H", "4a", 0.1226, 0.2459, 0.8694], ["H", "4a", 0.1421, 0.0803, 0.3716], ["H", "4a", 0.1085, 0.4427, 0.3748], ["H", "4a", 0.4311, 0.1784, 0.574], ["Si", "4a", 0.4069, 0.1009, 0.1923], ["Si", "4a", 0.4194, 0.4296, 0.1932], ["O", "4a", 0.099, 0.0817, 0.4356], ["O", "4a", 0.1523, 0.4939, 0.2282], ["O", "4a", 0.1602, 0.0327, 0.2406], ["O", "4a", 0.173, 0.3913, 0.4317], ["O", "4a", 0.1742, 0.2262, 0.9353], ["O", "4a", 0.3374, 0.2719, 0.5755], ["O", "4a", 0.3422, 0.1108, 0.0799], ["O", "4a", 0.4114, 0.4209, 0.0805], ["O", "4a", 0.4651, 0.2642, 0.2402]], "relaxed_in": "r²SCAN+rVV10", "starting_structure": "a measured one from the Crystallography Open Database"}, "ground_state": {"method": "r²SCAN+rVV10", "program": "dft", "energy_above_hull_meV_per_atom": 10, "magnetic_order": "none"}, "notes_on_the_results": {"notes": ["The conductivity isn't settled, since at 600 K the calculated widths of its phonons are on average 92.0% of their frequencies, counting none as over 100%, and we trust this perturbation theory only up to 8%. Without four-phonon scattering, whose calculated rates are unsure once they are so high, the mean width would be 14.4%. The fitted force constants give no imaginary phonon.", "Much of the heat would pass by tunnelling between modes, which this method overestimates in a crystal of weakly bound layers, chains or molecules. The solution itself came to 0.60 W/(m K), as a mean over directions. That and the figures below may be far off, and count as no values. In our tests, crystals that were too anharmonic mostly came out at 0.4 to 0.9 times their measured conductivities, but CuI at 4 times. The force constants were fitted to the forces in 142 randomly displaced supercells, with Born charges found by perturbation theory with r²SCAN.", "By direction, the solution came to 0.44 W/(m K) along a, 0.60 along b and 0.76 along c. The lowest isn't settled, since much of it is tunnelling between modes, which this method overestimates across weakly bound layers or chains.", "The heat capacity is 3.41 MJ/(m³ K). In displacements as large as classical thermal motion's, the cubic forces are 20% of the harmonic ones. The strongest bonds set that figure, which says little of a loosely held atom. Over all the modes, most of which carry little heat, the phonons' widths are on average 92.0% of their frequencies, and would be 14.4% without four-phonon scattering. Four-phonon collisions make 90% of the scattering of those that carry the heat.", "Half of the heat is carried by phonons below 763 cm⁻¹, and nine tenths below 1139, in a spectrum that reaches 3865 and whose widest gap runs from 1159 to 3736. Half is carried by free paths of over 0.03 nm, in modes that hold 3.1% of the heat capacity. Half is carried by phonons that are faster than 1.6 km/s, and half by those that live longer than 0.02 ps. These medians follow whichever modes still carry the heat, so more scattering can raise them.", "By frequency, in steps of 200 cm⁻¹ from zero, the shares of the heat are 29, 3, 9, 14, 5 and 40%. By branch, counted from the lowest at each wavevector, the first 6 carry 7, 3, 3, 4, 8 and 2%, and the other 96 together 72%.", "These are the 8 modes with the largest shares of the heat on this mesh of 126 wavevectors, each with its number of equivalent wavevectors, its frequency, speed and lifetime, and their joint share: branch 5 at q = (0, 0, 1/3), ×2, 53 cm⁻¹, 6.4 km/s, 0.04 ps, 6.0%; branch 1 at q = (3/7, 2/3, 1/3), ×4, 98 cm⁻¹, 6.2 km/s, 0.01 ps, 2.2%; branch 92 at q = (0, 0, 1/3), ×2, 1118 cm⁻¹, 1.7 km/s, 0.38 ps, 2.1%; branch 4 at q = (1/7, 2/3, 1/3), ×4, 118 cm⁻¹, 3.7 km/s, 0.01 ps, 1.2%; branch 74 at q = (1/7, 1/3, −1/3), ×4, 776 cm⁻¹, 2.5 km/s, 0.04 ps, 1.2%; branch 4 at q = (1/7, 0, 0), ×2, 74 cm⁻¹, 7.3 km/s, 0.00 ps, 1.0%; branch 3 at q = (0, 1/3, 1/3), ×4, 59 cm⁻¹, 4.2 km/s, 0.01 ps, 1.0%; branch 74 at q = (1/7, 1/3, 1/3), ×4, 776 cm⁻¹, 2.6 km/s, 0.03 ps, 0.9%. The modes nearest Γ also stand for the longer waves that the mesh misses, so their shares, and those of the lowest frequencies, depend on the mesh. The four-phonon rates are sampled at random, so the lifetime and share of a mode that is scattered mostly that way can be far off.", "It would be 147% higher without four-phonon scattering, the same with one isotope of each element, and the same by relaxation times, which treat every collision as resisting the flow. Tunnelling between modes gives 99% of it, or 0.59 W/(m K), which is left out of the shares of the heat above. In grains of 100 nm, whose walls scatter every phonon, it is 0.60 W/(m K), or 100% as much. That includes 0.59 W/(m K) of tunnelling, which was calculated again with the walls' scattering added to the modes' widths. Of the heat in those grains, tunnelling aside, half is carried below 762 cm⁻¹ and nine tenths below 1139, and the lowest three branches carry 14%. Tunnelling isn't calculated again for the mean values without four-phonon scattering and with one isotope of each element, but is held at 0.59 W/(m K).", "By the fitted force constants, the lowest optical mode at Γ is 19 cm⁻¹, moving the atoms mostly along b, with 57% of its kinetic energy on O, 21% on Si (10% on Si1 and 10% on Si2) and 21% on Al (10% on Al1 and 10% on Al2); and the lowest mode of the waves that double the cell, at q = (0, 0, 1/2), is 15 cm⁻¹, moving the atoms mostly along b, with 56% of its kinetic energy on O, 22% on Si (11% on Si1 and 11% on Si2) and 21% on Al (10% on Al1 and 10% on Al2). Under 40 cm⁻¹ the fit can be off by tens of cm⁻¹, and can hide a weak instability. A mode can be low because its atoms are heavy, so these shares needn't show which atom is held most loosely.", "At 600 K its phonons are strongly damped. Heat then also shifts their frequencies, which is left out, and can change the value by a third or more. The widths and the four-phonon share may be too high, and the conductivity too low, since the crystal has stiff bonds, with phonons up to 3865 cm⁻¹, and where such bonds swing, as in a molecular ion, this method can overstate four-phonon scattering. Hydrogen's zero-point motion is large, and its effect on the force constants is left out. In our test, r²SCAN gave LiH 1.5 times its measured conductivity, and NaH 3 times a pressed pellet's.", "In its harmonic spectrum, by frozen waves, a mode at Γ or on the zone's boundary is too soft, beside the calculation's noise, to be sure of its frequency or that it's real."]}, "run_times": {"this_property": ["Drawing of randomly displaced supercells: 7 s on 4 vCPUs (AMD EPYC).", "r²SCAN+rVV10 single point, 146 runs: from 5 s (102 atoms, 3 k-points) to 41 s (170 atoms, 3 k-points) on 16 vCPUs, summing to 39 min.", "r²SCAN DFPT permittivity and Born charges with their ground state (34 atoms, 30 k-points, further k-points of its own for the field's response): 28 s on 16 vCPUs (Intel Xeon).", "phono3py and FourPhonon, phonon Boltzmann transport with three-phonon scattering and randomly sampled four-phonon processes, after a fit of force constants to given forces (34 atoms, 126 three-phonon q-points): 28 min on 32 vCPUs (AMD EPYC).", "Together these used 26 vCPU-hours."]}}